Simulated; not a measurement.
{"formula": "BaMnO3", "space_group": "P6_3/mmc", "property": "the optical frequencies, with the atoms that move in each", "method": {"name": "lattice dynamics at Γ, starting from the crystal as relaxed in r²SCAN0", "program": "our DFT code", "as_run": ["Our DFT code calculated the vibrations at Γ from displacements in r²SCAN0, for the relaxed crystal, in its magnetic order and averaged over that order's domains. The force constants come from a coarser k-mesh than usual, on which soft polar vibrations come out too soft."], "in_general": "The harmonic frequencies at the zone centre of the primitive cell are calculated in the ground state's own method and magnetic order, for a metal or an insulator. They leave out the longitudinal shift, anharmonicity and the rest of the zone, so they can't show that a crystal is stable. Against 15 or more crystals' measurements, r²SCAN's and HSE06's highest frequency was typically 2 or 3% off, more if soft. Our DFT code gives the force constants, or VASP the forces on displaced atoms, from which our own scripts take them. The scripts impose the crystal's symmetry and the acoustic sum rule, and find the modes."}, "caution": "Some of these results are doubtful; see the notes after them.", "structure": {"cell": {"a": 5.691, "c": 4.807}, "sites": [["Ba", "2c", "1/3", "2/3", 0.25], ["Mn", "2a", 0, 0, 0], ["O", "6h", 0.8531, 0.7062, 0.25]], "relaxed_in": "r²SCAN0", "starting_structure": "a calculated one from the Materials Project"}, "values": {"lowest_optical_vibration_at_Γ_in_cm⁻¹": null, "highest_vibration_at_Γ_without_the_longitudinal_shift_in_cm⁻¹": null}, "notes_on_the_results": {"notes": ["Our DFT code calculated the vibrations at Γ from displacements in r²SCAN0, for the relaxed crystal, in its magnetic order and averaged over that order's domains. The force constants come from a coarser k-mesh than usual, on which soft polar vibrations come out too soft.", "This tool's values are printed only as calculated, and are too unsure to count as results. It has a soft vibration that may be polar, which may need a finer k-mesh than is used for a cell of this size.", "Optical vibrations at Γ in cm⁻¹, each with the element that has the largest share of its kinetic energy: 23 (43% Ba), 71 (100% Ba), 118 (×2, 100% Ba), 141 (×2, 43% Ba), 147 (100% O), 265 (×2, 98% Mn), 286 (100% O), 362 (×2, 100% O), 386 (52% O), 414 (×2, 98% O), 427 (×2, 90% O), 442 (×2, 100% O), 495 (61% Mn), 570 (×2, 100% O), 595 (100% O), 643 (×2, 60% O), 684 (61% O), 707 (100% O). In a polar crystal these are the transverse frequencies.", "Each element's frequency in cm⁻¹, if one of its atoms moved in every primitive cell, all in step, with the other atoms held, as a root mean square over sites and directions: Ba 93, Mn 392 and O 465. The root mean square of all the frequencies at Γ, with the three acoustic ones as zero, is 403 cm⁻¹."]}, "run_times": {"this_calculation": ["Our DFT code, r²SCAN0 finite-difference Γ-point phonons with their ground state (20 atoms, 18 k-points, spin-polarised): 38 min on 32 vCPUs (Intel Xeon)."]}}